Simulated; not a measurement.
{"formula": "NaHf2(AsO4)3", "space_group": "R-3c", "property": "pair of antisites", "of": {"defect": "two of As, Hf and Na on each other's sites", "charge": 0}, "method": {"name": "r²SCAN supercell, relaxed in a fixed cell", "program": "dft", "known_error": "It wasn't checked against measurement; in our tests larger cells changed it by up to 0.52 eV, and may change it by more where the two atoms aren't neighbours or leave their sites."}, "notes": ["Only the neutral defect was calculated, though in a crystal with a gap a charged one may cost less.", "The values leave out spin–orbit coupling.", "The remaining notes are on the crystal's structure and ground state.", "The gap in r²SCAN is typically 20 to 30% too narrow, by our tests."], "values": {"energy_to_exchange_two_nearby_atoms_eV": null}, "structure": {"cell": {"a": 9.168, "c": 22.932}, "sites": [["Na", "6b", 0, 0, 0], ["Hf", "12c", 0, 0, 0.1426], ["As", "18e", 0.2909, 0, 0.25], ["O", "36f", 0.0111, 0.1923, 0.1902], ["O", "36f", 0.0227, 0.1838, 0.9166]], "relaxed_in": "r²SCAN", "starting_structure": "a calculated one from the Materials Cloud three-dimensional crystals database, as copied in the data set Massive Atomic Diversity"}, "ground_state": {"method": "r²SCAN", "program": "dft", "energy_above_hull_meV_per_atom": 0, "magnetic_order": "none"}, "notes_on_the_results": {"notes": ["Its energy isn't settled. Of the 64 atoms over 5.1 Å away, it moves 1 by more than the 0.5 Å that is allowed. The largest such move is Na's 0.81 Å, so the supercell may be too small for it, or the crystal unstable. In a supercell of 108 atoms that repeats every 9.3 Å, the calculation gave 3.68 eV for the exchange of Hf–Na (3.27 Å). A lone swap's energy in this crystal may be very different, so nothing here counts as a value. A learned potential (PET-OMat) finds the crystal itself ready to distort, which may be its own error, so DFT started from the undistorted crystal. Other minima weren't looked for, and one may be lower."]}, "run_times": {"this_property": ["The learned potential PET-OMat, relaxations of a supercell with an antisite pair (108 atoms, 4 defect positions): 3.8 min on 16 vCPUs (AMD EPYC).", "r²SCAN relaxation in a fixed cell, 6 runs (108 atoms, 6 k-points): from 82 s (7 steps) to 5.5 min (spin-polarised, 14 steps) on 16 vCPUs (AMD EPYC), summing to 16 min.", "r²SCAN single point, 9 runs (108 atoms): from 46 s (9 k-points) to 2.2 min (6 k-points, spin-polarised) on 16 vCPUs (AMD EPYC), summing to 12 min.", "r²SCAN single point, 2 runs (36 atoms): 14 s (3×3×3 k-mesh) and 16 s (18 k-points) on 4 vCPUs (AMD EPYC).", "Together these used 8.4 vCPU-hours.", "Its runs, timed or not, include those on the perfect crystal."]}}